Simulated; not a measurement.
{"formula": "Ba5V3O12F", "space_group": "P6_3/m", "property": "relaxed structure and formation energy", "method": {"name": "r²SCAN", "program": "dft", "known_error": "On oxides and halides in our tests, it missed measured formation enthalpies by 0.07 eV per atom and volumes by 1% on average. Its competing phases and elements may have used any of our builds. Put on one zero, their energies agreed within 0.13 meV per atom in nine of ten, but about one magnetic run in fifty ended in another state."}, "notes": ["A learned potential took the relaxation's first steps, and DFT finished it. No distortion of lower symmetry was looked for, except any that an order of spins or orbitals brings, so the crystal may be unstable against one.", "The hull is built from a list of measured and predicted phases of these elements, in the same method. Most of those were relaxed by a learned potential and then loosely by DFT, which in a few left the potential's cell as it was.", "In our tests the cohesive energies of 22 transition metals missed by 0.4 eV per atom on average, and a compound carries its elements' errors in proportion.", "A label such as Ba1 counts that element's sites, in the structure's order.", "The formation energy is relative to bcc Ba, bcc V, O₂ molecules and F₂ molecules.", "Our list of phases has no other structure of this formula, so none was compared.", "In our tests on thirteen oxides of pentavalent V, the gap in r²SCAN was from 13% narrower than the measured one to 30% wider, and more often wider."], "structure": {"cell": {"a": 10.448, "c": 7.871}, "sites": [["Ba", "4f", "1/3", "2/3", 0.0006], ["Ba", "6h", 0.0151, 0.2552, 0.25], ["V", "6h", 0.4015, 0.3677, 0.25], ["O", "6h", 0.1549, 0.6739, 0.25], ["O", "6h", 0.5339, 0.1249, 0.25], ["O", "12i", 0.0918, 0.3466, 0.5765], ["F", "2a", 0, 0, 0.25]], "relaxed_in": "r²SCAN", "before_relaxation": {"source": "a calculated one from the Materials Cloud three-dimensional crystals database, as copied in the data set Massive Atomic Diversity", "space_group": "P6_3/m", "cell": {"a": 10.38, "c": 7.815}, "sites": [["Ba", "4f", "1/3", "2/3", 0.0005], ["Ba", "6h", 0.0146, 0.255, 0.25], ["V", "6h", 0.4015, 0.3671, 0.25], ["O", "6h", 0.1557, 0.6754, 0.25], ["O", "6h", 0.5335, 0.1257, 0.25], ["O", "12i", 0.0937, 0.347, 0.5753], ["F", "2a", 0, 0, 0.25]]}}, "values": {"formation_energy_eV_per_atom": -3.222, "energy_above_hull_meV_per_atom": 0, "cohesive_energy_eV_per_atom": 6.04, "band_gap_eV": 4.45, "gap_is_direct": false, "least_direct_gap_eV": 4.47, "density_g_per_cm3": 4.69, "volume_Å3_per_atom": 17.72, "magnetic_order": "none", "dimensions_of_bonding": 3, "is_polar": false, "nearest_neighbours_Å": {"V–O": 1.71, "Ba–F": 2.59, "Ba–O": 2.66}, "neighbours": {"Ba1": "9 O (3 at 2.73, 3 at 2.75 and 3 at 3.08 Å)", "Ba2": "1 F at 2.59 Å and 6 O at 2.66 to 2.91 Å [distorted BaFO₆ pentagonal bipyramid]", "V": "4 O (3 at 1.71 and 1 at 1.72 Å) [VO₄ tetrahedron]", "O1 and O2": "1 V at 1.71 to 1.72 Å and 3 Ba at 2.66 to 2.91 Å", "O3": "1 V at 1.71 Å and 3 Ba (1 at 2.72, 1 at 2.81 and 1 at 3.08 Å)", "F": "3 Ba at 2.59 Å"}, "shortest_distances_of_other_pairs_Å": {"Ba–V": 3.48, "Ba–Ba": 3.93}, "lowest_mixture_of_other_formulas": [{"formula": "Ba3V2O8", "space_group": "R-3m", "share_of_atoms": 0.929, "formation_energy_eV_per_atom": -3.145, "structure_is_from": "the Materials Project"}, {"formula": "BaF2", "space_group": "Fm-3m", "share_of_atoms": 0.071, "formation_energy_eV_per_atom": -4.183, "structure_is_from": "the Materials Project"}], "energy_above_that_mixture_meV_per_atom": -2}, "notes_on_the_results": {"notes": ["Through its 9 O, Ba1 shares faces with 2 Ba, edges with 6 Ba and 3 V, and corners with 3 V. Through its 6 O and 1 F, Ba2 shares edges with 4 Ba and 1 V, and corners with 6 Ba and 4 V. Through its 4 O, V shares edges with 3 Ba, and corners with 6 Ba.", "No moments survive from a start with parallel spins.", "The band gap is indirect, from Γ to H. The least direct gap lies at Γ."]}, "run_times": {"relaxation_and_ground_state": ["The learned potential PET-OMat, first guess at the structure, which DFT may not use (42 atoms): 9 s on 4 vCPUs (Intel Xeon).", "r²SCAN single point, 2 runs (42 atoms): 13 s (3×3×3 k-mesh, spin-polarised) and 15 s (80 k-points) on 16 vCPUs (AMD EPYC).", "r²SCAN relaxation (42 atoms, 3×3×3 k-mesh, 7 steps): 18 s on 16 vCPUs (AMD EPYC).", "r²SCAN single point with band energies, 2 runs (42 atoms, 3×3×3 k-mesh): 21 s (bands at 29 k-points) and 22 s (bands at 34 k-points) on 16 vCPUs (AMD EPYC).", "Together these used 24 vCPU-minutes."]}}